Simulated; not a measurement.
{"formula": "Mg2Ni3O8", "space_group": "C2/m", "property": "electronic permittivity and Born charges", "method": {"name": "HSE06 perturbation theory, with the ions held, on the structure from r²SCAN+U (U = 2.4 eV on Ni)", "program": "dft", "known_error": "In our tests of HSE06 on 19 crystals without moments, the electronic permittivity was typically 2% from the measured one, and at worst 35% too low."}, "notes": ["The indices and the reflectance, at normal incidence, hold well below the gap and above the vibrations, and the polarisability is by Clausius and Mossotti's relation. A single permittivity is a mean over directions, and the single index and the reflectance follow from the mean electronic permittivity. The principal indices are listed lowest first, and the birefringence is their spread.", "Tensors have x along a and y in the plane of a and b, and a Born tensor is that of the atom at its site's listed position, with a row for each direction of the field. An element's sites are numbered in the structure's order.", "The structure's stability wasn't tested in HSE06.", "The remaining notes are on the crystal's structure and ground state.", "In a compound of low-spin Fe, Co or Ni without moments, the gap in r²SCAN+U can be too wide as well as too narrow."], "caution": "Some of these results are doubtful; see the notes after them.", "values": {"electronic_permittivity": 6.48, "refractive_index": 2.55, "principal_refractive_indices": [2.075, 2.723, 2.78], "birefringence": 0.705, "reflectance_below_the_gap": 0.19, "electronic_polarisability_Å3_per_formula_unit": 19.3, "electronic_permittivity_tensor": [[4.6, 0, -0.91], [0, 7.73, 0], [-0.91, 0, 7.12]], "born_charges_e": [{"site": "Mg", "mean": 2.4, "tensor": [[3.04, 0, 0.36], [0, 1.93, 0], [0.53, 0, 2.24]]}, {"site": "Ni1", "mean": 2.64, "tensor": [[1.71, 0, -1.46], [0, 2.42, 0], [-2.27, 0, 3.8]]}, {"site": "Ni2", "mean": 2.94, "tensor": [[0.7, 0, -0.6], [0, 4.74, 0], [-0.12, 0, 3.37]]}, {"site": "O1", "mean": -1.85, "tensor": [[-0.75, 0, 0.41], [0, -2.72, 0], [0.04, 0, -2.06]]}, {"site": "O2", "mean": -1.57, "tensor": [[-1.26, 0, 0.53], [0, -2.61, 0], [0.56, 0, -0.85]]}, {"site": "O3", "mean": -1.62, "tensor": [[-1.29, -0.59, 0.01], [-0.73, -1.27, 0.04], [0.07, 0.46, -2.3]]}]}, "structure": {"cell": {"a": 9.949, "b": 5.584, "c": 4.742, "beta": 108.07}, "sites": [["Mg", "4i", 0.2804, 0, 0.8562], ["Ni", "2a", 0, 0, 0], ["Ni", "4h", 0, 0.2544, 0.5], ["O", "4i", 0.103, 0, 0.402], ["O", "4i", 0.3918, 0, 0.564], ["O", "8j", 0.1122, 0.2263, 0.8911]], "relaxed_in": "r²SCAN+U (U = 2.4 eV on Ni)", "starting_structure": "a calculated one from the Alexandria database"}, "ground_state": {"method": "r²SCAN+U", "program": "dft", "energy_above_hull_meV_per_atom": 74, "magnetic_order": "none"}, "notes_on_the_results": {"notes": ["Where the gap without exact exchange is narrow or closed, as it is here, HSE06's electronic permittivity can be far off.", "The remaining notes are on the crystal's structure and ground state.", "Learned potentials relaxed some other structures of this formula and put them higher, and DFT didn't calculate them, so one may still be lower."]}, "run_times": {"this_property": ["HSE06 single point (13 atoms, 72 k-points): 19 s on 16 vCPUs (AMD EPYC).", "HSE06 DFPT permittivity and Born charges with their ground state (13 atoms, 72 k-points, further k-points of its own for the field's response): 68 s on 16 vCPUs (AMD EPYC).", "Together these used 23 vCPU-minutes."]}}